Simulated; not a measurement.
{"series": "A molecule breaks one of a surface atom's bonds (the etchant: HCl; the proton's relay: none; the surface: Si₀.₅Ge₀.₅(100)-(2×1), with one Cl on each dimer atom; the site: 1; the atom's end groups at first: Cl; the kind of bond: one to the solid; the earlier steps' gas: HCl)", "what_changes": "the number of earlier steps on that atom, and where an atom has unlike bonds the one that breaks", "about": "These values are gathered from the members' own records, and the series may have further members that aren't given here. A pair of members is compared in the methods that have both. The methods disagree on it if two put it in opposite orders, each by more than any stated margin, and it's otherwise too close to tell if one is within that margin. Signs are counted likewise. A percentage is null where the mean size is within the margin. Agreement between methods doesn't show that they're right.", "quantities": [{"quantity": "the barrier from the lowest earlier minimum on the surface to the saddle, in eV", "methods_and_checks": [{"for": ["0, (*Ge)(*GeCl)(*Si)SiCl, bond to *Ge (a back bond)", "0, (*Ge)(*GeCl)(*Si)SiCl, bond to *GeCl (a dimer bond)", "0, (*Ge)(*GeCl)(*Si)SiCl, bond to *Si (a back bond)"], "about": "Plane-wave PAW DFT on slabs in the DFT code, with no zero-point terms. A learned potential proposed the structures, r²SCAN+rVV10 converged them, and any other method is a single point on those. Where 17 saddles from the same search were set against experiments, mostly for small molecules on silicon and metals, r²SCAN+rVV10's energy from the gas was off by 0.38 eV on average (70% of their mean size), and too low in 16. Against seven measured activation energies of eliminations from silanes, halodisilanes and germanes in the gas, r²SCAN+rVV10 with zero-point terms was off by 0.18 eV on average (8%), and missed our mark on the changes between like reactions (0.28 eV off, or about 100% of their mean size). On those molecules ωB97M-V (7%) and CCSD(T) (5%) met our marks. The highest step of one atom's removal didn't predict the measured activation energies of eight whole etches of Si and SiO₂, and missed our mark. Three of those, all by halogens or their atoms, had a stage for which no path to a stable product was found, and the other five were off by 0.8 eV on average (about 80%). RPBE has no dispersion term, so can put a state that dispersion binds, as it does a large adsorbed molecule, far too high. The methods' agreement is therefore also counted without it."}, {"for": ["1, (*Ge)(*Si)SiCl₂, bond to *Ge (a back bond)", "2, (*Si)SiCl₃, bond to *Si (a back bond)"], "about": "Plane-wave PAW DFT on slabs in the DFT code, with no zero-point terms. A learned potential proposed the structures, r²SCAN+rVV10 converged them, and any other method is a single point on those. Where 17 saddles from the same search were set against experiments, mostly for small molecules on silicon and metals, r²SCAN+rVV10's energy from the gas was off by 0.38 eV on average (70% of their mean size), and too low in 16. Against seven measured activation energies of eliminations from silanes, halodisilanes and germanes in the gas, r²SCAN+rVV10 with zero-point terms was off by 0.18 eV on average (8%), and missed our mark on the changes between like reactions (0.28 eV off, or about 100% of their mean size). On those molecules ωB97M-V (7%) and CCSD(T) (5%) met our marks. The highest step of one atom's removal didn't predict the measured activation energies of eight whole etches of Si and SiO₂, and missed our mark. Three of those, all by halogens or their atoms, had a stage for which no path to a stable product was found, and the other five were off by 0.8 eV on average (about 80%). RPBE has no dispersion term, so can put a state that dispersion binds, as it does a large adsorbed molecule, far too high. The methods' agreement is therefore also counted without it. A value “on a cluster” is a hybrid's on the slab, corrected to the named method on a cluster that is cut from it, and so isn't independent of that hybrid's."}], "members": [{"member": "0, (*Ge)(*GeCl)(*Si)SiCl, bond to *Ge (a back bond)", "note": "Its own record lists a doubt.", "r²SCAN+rVV10": 1.62, "HSE06-D3(BJ)": 1.69, "rev-vdW-DF2": 1.51, "RPBE": 2.17, "ωB97M-V": 1.8}, {"member": "0, (*Ge)(*GeCl)(*Si)SiCl, bond to *GeCl (a dimer bond)", "note": "Its own record lists a doubt.", "r²SCAN+rVV10": 1.68, "HSE06-D3(BJ)": 1.75, "rev-vdW-DF2": 1.57, "RPBE": 2.18, "ωB97M-V": 1.85}, {"member": "0, (*Ge)(*GeCl)(*Si)SiCl, bond to *Si (a back bond)", "note": "Its own record lists a doubt.", "r²SCAN+rVV10": 1.63, "HSE06-D3(BJ)": 1.71, "rev-vdW-DF2": 1.53, "RPBE": 2.19, "ωB97M-V": 1.8}, {"member": "1, (*Ge)(*Si)SiCl₂, bond to *Ge (a back bond)", "note": "Other bonds changed too, so its value isn't this step's. Its layer is crowded, and the value includes that strain or its relief."}, {"member": "2, (*Si)SiCl₃, bond to *Si (a back bond)", "note": "Its own record lists a doubt. Earlier steps left its group in a pit, and the value includes the relief of any strain there. Its layer is crowded, and the value includes that strain or its relief. A proton is held on the way by the surface's own Cl, so the surface helps this path as a base or a relay would. ", "r²SCAN+rVV10": 1.66, "CCSD(T) on a cluster": 1.95, "HSE06-D3(BJ)": 1.7, "rev-vdW-DF2": 1.46, "RPBE": 1.74, "ωB97M-V": 1.78}], "agreement": {"margin": 0.03, "all methods but RPBE and CCSD(T) on a cluster": {"on_each_member's_sign": {"agree": 4, "disagree": 0}, "on_each_pair's_order": {"agree": 2, "disagree": 1, "too_close_to_tell": 3}}, "all methods": {"on_each_member's_sign": {"agree": 4, "disagree": 0}, "on_each_pair's_order": {"agree": 0, "disagree": 1, "too_close_to_tell": 5}}, "HSE06-D3(BJ) against r²SCAN+rVV10": {"on_each_member's_sign": {"agree": 4, "disagree": 0}, "on_each_pair's_order": {"agree": 2, "disagree": 0, "too_close_to_tell": 4}, "mean_difference": 0.065, "mean_absolute_difference_as_percent_of_the_mean_size": 3.9, "mean_absolute_difference_in_changes_between_members_as_percent_of_their_mean_size": 57.1}, "rev-vdW-DF2 against r²SCAN+rVV10": {"on_each_member's_sign": {"agree": 4, "disagree": 0}, "on_each_pair's_order": {"agree": 2, "disagree": 1, "too_close_to_tell": 3}, "mean_difference": -0.13, "mean_absolute_difference_as_percent_of_the_mean_size": 7.9, "mean_absolute_difference_in_changes_between_members_as_percent_of_their_mean_size": 142.9}, "ωB97M-V against r²SCAN+rVV10": {"on_each_member's_sign": {"agree": 4, "disagree": 0}, "on_each_pair's_order": {"agree": 2, "disagree": 0, "too_close_to_tell": 4}, "mean_difference": 0.16, "mean_absolute_difference_as_percent_of_the_mean_size": 9.7, "mean_absolute_difference_in_changes_between_members_as_percent_of_their_mean_size": 85.7}, "RPBE against r²SCAN+rVV10": {"on_each_member's_sign": {"agree": 4, "disagree": 0}, "on_each_pair's_order": {"agree": 0, "disagree": 1, "too_close_to_tell": 5}, "mean_difference": 0.423, "mean_absolute_difference_as_percent_of_the_mean_size": 25.6, "mean_absolute_difference_in_changes_between_members_as_percent_of_their_mean_size": 709.5}}}, {"quantity": "the largest rise on the whole way from the reactants to the products, any desorption included, in eV", "methods_and_checks": [{"for": ["0, (*Ge)(*GeCl)(*Si)SiCl, bond to *Ge (a back bond)", "0, (*Ge)(*GeCl)(*Si)SiCl, bond to *GeCl (a dimer bond)", "0, (*Ge)(*GeCl)(*Si)SiCl, bond to *Si (a back bond)"], "about": "Plane-wave PAW DFT on slabs in the DFT code, with no zero-point terms. A learned potential proposed the structures, r²SCAN+rVV10 converged them, and any other method is a single point on those. Where 17 saddles from the same search were set against experiments, mostly for small molecules on silicon and metals, r²SCAN+rVV10's energy from the gas was off by 0.38 eV on average (70% of their mean size), and too low in 16. Against seven measured activation energies of eliminations from silanes, halodisilanes and germanes in the gas, r²SCAN+rVV10 with zero-point terms was off by 0.18 eV on average (8%), and missed our mark on the changes between like reactions (0.28 eV off, or about 100% of their mean size). On those molecules ωB97M-V (7%) and CCSD(T) (5%) met our marks. The highest step of one atom's removal didn't predict the measured activation energies of eight whole etches of Si and SiO₂, and missed our mark. Three of those, all by halogens or their atoms, had a stage for which no path to a stable product was found, and the other five were off by 0.8 eV on average (about 80%). RPBE has no dispersion term, so can put a state that dispersion binds, as it does a large adsorbed molecule, far too high. The methods' agreement is therefore also counted without it."}, {"for": ["1, (*Ge)(*Si)SiCl₂, bond to *Ge (a back bond)", "2, (*Si)SiCl₃, bond to *Si (a back bond)"], "about": "Plane-wave PAW DFT on slabs in the DFT code, with no zero-point terms. A learned potential proposed the structures, r²SCAN+rVV10 converged them, and any other method is a single point on those. Where 17 saddles from the same search were set against experiments, mostly for small molecules on silicon and metals, r²SCAN+rVV10's energy from the gas was off by 0.38 eV on average (70% of their mean size), and too low in 16. Against seven measured activation energies of eliminations from silanes, halodisilanes and germanes in the gas, r²SCAN+rVV10 with zero-point terms was off by 0.18 eV on average (8%), and missed our mark on the changes between like reactions (0.28 eV off, or about 100% of their mean size). On those molecules ωB97M-V (7%) and CCSD(T) (5%) met our marks. The highest step of one atom's removal didn't predict the measured activation energies of eight whole etches of Si and SiO₂, and missed our mark. Three of those, all by halogens or their atoms, had a stage for which no path to a stable product was found, and the other five were off by 0.8 eV on average (about 80%). RPBE has no dispersion term, so can put a state that dispersion binds, as it does a large adsorbed molecule, far too high. The methods' agreement is therefore also counted without it. A value “on a cluster” is a hybrid's on the slab, corrected to the named method on a cluster that is cut from it, and so isn't independent of that hybrid's."}], "members": [{"member": "0, (*Ge)(*GeCl)(*Si)SiCl, bond to *Ge (a back bond)", "note": "Its own record lists a doubt.", "r²SCAN+rVV10": 1.62, "HSE06-D3(BJ)": 1.69, "rev-vdW-DF2": 1.51, "RPBE": 2.22, "ωB97M-V": 1.8}, {"member": "0, (*Ge)(*GeCl)(*Si)SiCl, bond to *GeCl (a dimer bond)", "note": "Its own record lists a doubt.", "r²SCAN+rVV10": 1.68, "HSE06-D3(BJ)": 1.75, "rev-vdW-DF2": 1.57, "RPBE": 2.23, "ωB97M-V": 1.85}, {"member": "0, (*Ge)(*GeCl)(*Si)SiCl, bond to *Si (a back bond)", "note": "Its own record lists a doubt.", "r²SCAN+rVV10": 1.63, "HSE06-D3(BJ)": 1.71, "rev-vdW-DF2": 1.53, "RPBE": 2.26, "ωB97M-V": 1.8}, {"member": "1, (*Ge)(*Si)SiCl₂, bond to *Ge (a back bond)", "note": "Other bonds changed too, so its value isn't this step's. Its layer is crowded, and the value includes that strain or its relief."}, {"member": "2, (*Si)SiCl₃, bond to *Si (a back bond)", "note": "Its own record lists a doubt. Earlier steps left its group in a pit, and the value includes the relief of any strain there. Its layer is crowded, and the value includes that strain or its relief. A proton is held on the way by the surface's own Cl, so the surface helps this path as a base or a relay would. ", "r²SCAN+rVV10": 1.66, "CCSD(T) on a cluster": 1.95, "HSE06-D3(BJ)": 1.7, "rev-vdW-DF2": 1.46, "RPBE": 1.81, "ωB97M-V": 1.78}], "agreement": {"margin": 0.03, "all methods but RPBE and CCSD(T) on a cluster": {"on_each_member's_sign": {"agree": 4, "disagree": 0}, "on_each_pair's_order": {"agree": 2, "disagree": 1, "too_close_to_tell": 3}}, "all methods": {"on_each_member's_sign": {"agree": 4, "disagree": 0}, "on_each_pair's_order": {"agree": 0, "disagree": 1, "too_close_to_tell": 5}}, "HSE06-D3(BJ) against r²SCAN+rVV10": {"on_each_member's_sign": {"agree": 4, "disagree": 0}, "on_each_pair's_order": {"agree": 2, "disagree": 0, "too_close_to_tell": 4}, "mean_difference": 0.065, "mean_absolute_difference_as_percent_of_the_mean_size": 3.9, "mean_absolute_difference_in_changes_between_members_as_percent_of_their_mean_size": 57.1}, "rev-vdW-DF2 against r²SCAN+rVV10": {"on_each_member's_sign": {"agree": 4, "disagree": 0}, "on_each_pair's_order": {"agree": 2, "disagree": 1, "too_close_to_tell": 3}, "mean_difference": -0.13, "mean_absolute_difference_as_percent_of_the_mean_size": 7.9, "mean_absolute_difference_in_changes_between_members_as_percent_of_their_mean_size": 142.9}, "ωB97M-V against r²SCAN+rVV10": {"on_each_member's_sign": {"agree": 4, "disagree": 0}, "on_each_pair's_order": {"agree": 2, "disagree": 0, "too_close_to_tell": 4}, "mean_difference": 0.16, "mean_absolute_difference_as_percent_of_the_mean_size": 9.7, "mean_absolute_difference_in_changes_between_members_as_percent_of_their_mean_size": 85.7}, "RPBE against r²SCAN+rVV10": {"on_each_member's_sign": {"agree": 4, "disagree": 0}, "on_each_pair's_order": {"agree": 0, "disagree": 1, "too_close_to_tell": 5}, "mean_difference": 0.483, "mean_absolute_difference_as_percent_of_the_mean_size": 29.3, "mean_absolute_difference_in_changes_between_members_as_percent_of_their_mean_size": 709.5}}}, {"quantity": "the saddle's energy from the gas, in eV", "methods_and_checks": [{"for": ["0, (*Ge)(*GeCl)(*Si)SiCl, bond to *Ge (a back bond)", "0, (*Ge)(*GeCl)(*Si)SiCl, bond to *GeCl (a dimer bond)", "0, (*Ge)(*GeCl)(*Si)SiCl, bond to *Si (a back bond)"], "about": "Plane-wave PAW DFT on slabs in the DFT code, with no zero-point terms. A learned potential proposed the structures, r²SCAN+rVV10 converged them, and any other method is a single point on those. Where 17 saddles from the same search were set against experiments, mostly for small molecules on silicon and metals, r²SCAN+rVV10's energy from the gas was off by 0.38 eV on average (70% of their mean size), and too low in 16. Against seven measured activation energies of eliminations from silanes, halodisilanes and germanes in the gas, r²SCAN+rVV10 with zero-point terms was off by 0.18 eV on average (8%), and missed our mark on the changes between like reactions (0.28 eV off, or about 100% of their mean size). On those molecules ωB97M-V (7%) and CCSD(T) (5%) met our marks. The highest step of one atom's removal didn't predict the measured activation energies of eight whole etches of Si and SiO₂, and missed our mark. Three of those, all by halogens or their atoms, had a stage for which no path to a stable product was found, and the other five were off by 0.8 eV on average (about 80%). RPBE has no dispersion term, so can put a state that dispersion binds, as it does a large adsorbed molecule, far too high. The methods' agreement is therefore also counted without it."}, {"for": ["1, (*Ge)(*Si)SiCl₂, bond to *Ge (a back bond)", "2, (*Si)SiCl₃, bond to *Si (a back bond)"], "about": "Plane-wave PAW DFT on slabs in the DFT code, with no zero-point terms. A learned potential proposed the structures, r²SCAN+rVV10 converged them, and any other method is a single point on those. Where 17 saddles from the same search were set against experiments, mostly for small molecules on silicon and metals, r²SCAN+rVV10's energy from the gas was off by 0.38 eV on average (70% of their mean size), and too low in 16. Against seven measured activation energies of eliminations from silanes, halodisilanes and germanes in the gas, r²SCAN+rVV10 with zero-point terms was off by 0.18 eV on average (8%), and missed our mark on the changes between like reactions (0.28 eV off, or about 100% of their mean size). On those molecules ωB97M-V (7%) and CCSD(T) (5%) met our marks. The highest step of one atom's removal didn't predict the measured activation energies of eight whole etches of Si and SiO₂, and missed our mark. Three of those, all by halogens or their atoms, had a stage for which no path to a stable product was found, and the other five were off by 0.8 eV on average (about 80%). RPBE has no dispersion term, so can put a state that dispersion binds, as it does a large adsorbed molecule, far too high. The methods' agreement is therefore also counted without it. A value “on a cluster” is a hybrid's on the slab, corrected to the named method on a cluster that is cut from it, and so isn't independent of that hybrid's."}], "members": [{"member": "0, (*Ge)(*GeCl)(*Si)SiCl, bond to *Ge (a back bond)", "note": "Its own record lists a doubt.", "r²SCAN+rVV10": 1.45, "HSE06-D3(BJ)": 1.51, "rev-vdW-DF2": 1.36, "RPBE": 2.22, "ωB97M-V": 1.64}, {"member": "0, (*Ge)(*GeCl)(*Si)SiCl, bond to *GeCl (a dimer bond)", "note": "Its own record lists a doubt.", "r²SCAN+rVV10": 1.51, "HSE06-D3(BJ)": 1.57, "rev-vdW-DF2": 1.42, "RPBE": 2.23, "ωB97M-V": 1.69}, {"member": "0, (*Ge)(*GeCl)(*Si)SiCl, bond to *Si (a back bond)", "note": "Its own record lists a doubt.", "r²SCAN+rVV10": 1.46, "HSE06-D3(BJ)": 1.54, "rev-vdW-DF2": 1.39, "RPBE": 2.26, "ωB97M-V": 1.64}, {"member": "1, (*Ge)(*Si)SiCl₂, bond to *Ge (a back bond)", "note": "Other bonds changed too, so its value isn't this step's. Its layer is crowded, and the value includes that strain or its relief."}, {"member": "2, (*Si)SiCl₃, bond to *Si (a back bond)", "note": "Its own record lists a doubt. Earlier steps left its group in a pit, and the value includes the relief of any strain there. Its layer is crowded, and the value includes that strain or its relief. A proton is held on the way by the surface's own Cl, so the surface helps this path as a base or a relay would. ", "r²SCAN+rVV10": 1.48, "CCSD(T) on a cluster": 1.78, "HSE06-D3(BJ)": 1.52, "rev-vdW-DF2": 1.3, "RPBE": 1.81, "ωB97M-V": 1.61}], "agreement": {"margin": 0.03, "all methods but RPBE and CCSD(T) on a cluster": {"on_each_member's_sign": {"agree": 4, "disagree": 0}, "on_each_pair's_order": {"agree": 1, "disagree": 0, "too_close_to_tell": 5}}, "all methods": {"on_each_member's_sign": {"agree": 4, "disagree": 0}, "on_each_pair's_order": {"agree": 0, "disagree": 0, "too_close_to_tell": 6}}, "HSE06-D3(BJ) against r²SCAN+rVV10": {"on_each_member's_sign": {"agree": 4, "disagree": 0}, "on_each_pair's_order": {"agree": 1, "disagree": 0, "too_close_to_tell": 5}, "mean_difference": 0.06, "mean_absolute_difference_as_percent_of_the_mean_size": 4.1, "mean_absolute_difference_in_changes_between_members_as_percent_of_their_mean_size": 60.0}, "rev-vdW-DF2 against r²SCAN+rVV10": {"on_each_member's_sign": {"agree": 4, "disagree": 0}, "on_each_pair's_order": {"agree": 1, "disagree": 0, "too_close_to_tell": 5}, "mean_difference": -0.107, "mean_absolute_difference_as_percent_of_the_mean_size": 7.3, "mean_absolute_difference_in_changes_between_members_as_percent_of_their_mean_size": 165.0}, "ωB97M-V against r²SCAN+rVV10": {"on_each_member's_sign": {"agree": 4, "disagree": 0}, "on_each_pair's_order": {"agree": 2, "disagree": 0, "too_close_to_tell": 4}, "mean_difference": 0.17, "mean_absolute_difference_as_percent_of_the_mean_size": 11.5, "mean_absolute_difference_in_changes_between_members_as_percent_of_their_mean_size": 90.0}, "RPBE against r²SCAN+rVV10": {"on_each_member's_sign": {"agree": 4, "disagree": 0}, "on_each_pair's_order": {"agree": 0, "disagree": 0, "too_close_to_tell": 6}, "mean_difference": 0.655, "mean_absolute_difference_as_percent_of_the_mean_size": 44.4, "mean_absolute_difference_in_changes_between_members_as_percent_of_their_mean_size": 730.0}}}, {"quantity": "the adsorption energy, in eV", "methods_and_checks": [{"for": ["0, (*Ge)(*GeCl)(*Si)SiCl, bond to *Ge (a back bond)", "0, (*Ge)(*GeCl)(*Si)SiCl, bond to *GeCl (a dimer bond)", "0, (*Ge)(*GeCl)(*Si)SiCl, bond to *Si (a back bond)"], "about": "Plane-wave PAW DFT on slabs in the DFT code, with no zero-point terms. A learned potential proposed the structures, r²SCAN+rVV10 converged them, and any other method is a single point on those. Where 17 saddles from the same search were set against experiments, mostly for small molecules on silicon and metals, r²SCAN+rVV10's energy from the gas was off by 0.38 eV on average (70% of their mean size), and too low in 16. Against seven measured activation energies of eliminations from silanes, halodisilanes and germanes in the gas, r²SCAN+rVV10 with zero-point terms was off by 0.18 eV on average (8%), and missed our mark on the changes between like reactions (0.28 eV off, or about 100% of their mean size). On those molecules ωB97M-V (7%) and CCSD(T) (5%) met our marks. The highest step of one atom's removal didn't predict the measured activation energies of eight whole etches of Si and SiO₂, and missed our mark. Three of those, all by halogens or their atoms, had a stage for which no path to a stable product was found, and the other five were off by 0.8 eV on average (about 80%). RPBE has no dispersion term, so can put a state that dispersion binds, as it does a large adsorbed molecule, far too high. The methods' agreement is therefore also counted without it."}, {"for": ["1, (*Ge)(*Si)SiCl₂, bond to *Ge (a back bond)", "2, (*Si)SiCl₃, bond to *Si (a back bond)"], "about": "Plane-wave PAW DFT on slabs in the DFT code, with no zero-point terms. A learned potential proposed the structures, r²SCAN+rVV10 converged them, and any other method is a single point on those. Where 17 saddles from the same search were set against experiments, mostly for small molecules on silicon and metals, r²SCAN+rVV10's energy from the gas was off by 0.38 eV on average (70% of their mean size), and too low in 16. Against seven measured activation energies of eliminations from silanes, halodisilanes and germanes in the gas, r²SCAN+rVV10 with zero-point terms was off by 0.18 eV on average (8%), and missed our mark on the changes between like reactions (0.28 eV off, or about 100% of their mean size). On those molecules ωB97M-V (7%) and CCSD(T) (5%) met our marks. The highest step of one atom's removal didn't predict the measured activation energies of eight whole etches of Si and SiO₂, and missed our mark. Three of those, all by halogens or their atoms, had a stage for which no path to a stable product was found, and the other five were off by 0.8 eV on average (about 80%). RPBE has no dispersion term, so can put a state that dispersion binds, as it does a large adsorbed molecule, far too high. The methods' agreement is therefore also counted without it. A value “on a cluster” is a hybrid's on the slab, corrected to the named method on a cluster that is cut from it, and so isn't independent of that hybrid's."}], "members": [{"member": "0, (*Ge)(*GeCl)(*Si)SiCl, bond to *Ge (a back bond)", "note": "Its own record lists a doubt.", "r²SCAN+rVV10": -0.17, "HSE06-D3(BJ)": -0.17, "rev-vdW-DF2": -0.15, "RPBE": 0.06, "ωB97M-V": -0.16}, {"member": "0, (*Ge)(*GeCl)(*Si)SiCl, bond to *GeCl (a dimer bond)", "note": "Its own record lists a doubt.", "r²SCAN+rVV10": -0.16, "HSE06-D3(BJ)": -0.18, "rev-vdW-DF2": -0.15, "RPBE": 0.05, "ωB97M-V": -0.16}, {"member": "0, (*Ge)(*GeCl)(*Si)SiCl, bond to *Si (a back bond)", "note": "Its own record lists a doubt.", "r²SCAN+rVV10": -0.17, "HSE06-D3(BJ)": -0.17, "rev-vdW-DF2": -0.14, "RPBE": 0.07, "ωB97M-V": -0.16}, {"member": "1, (*Ge)(*Si)SiCl₂, bond to *Ge (a back bond)", "note": "Its own record lists a doubt. Its layer is crowded, and the value includes that strain or its relief. ", "r²SCAN+rVV10": -0.17, "HSE06-D3(BJ)": -0.19, "rev-vdW-DF2": -0.16, "RPBE": 0.08, "ωB97M-V on a cluster": -0.17}, {"member": "2, (*Si)SiCl₃, bond to *Si (a back bond)", "note": "Its own record lists a doubt. Earlier steps left its group in a pit, and the value includes the relief of any strain there. Its layer is crowded, and the value includes that strain or its relief.", "r²SCAN+rVV10": -0.18, "CCSD(T) on a cluster": -0.17, "HSE06-D3(BJ)": -0.18, "rev-vdW-DF2": -0.16, "RPBE": 0.07, "ωB97M-V": -0.17}], "agreement": {"margin": 0.03, "all methods but RPBE and ωB97M-V on a cluster and CCSD(T) on a cluster": {"on_each_member's_sign": {"agree": 5, "disagree": 0}, "on_each_pair's_order": {"agree": 0, "disagree": 0, "too_close_to_tell": 10}}, "all methods": {"on_each_member's_sign": {"agree": 0, "disagree": 5}, "on_each_pair's_order": {"agree": 0, "disagree": 0, "too_close_to_tell": 10}}, "HSE06-D3(BJ) against r²SCAN+rVV10": {"on_each_member's_sign": {"agree": 5, "disagree": 0}, "on_each_pair's_order": {"agree": 0, "disagree": 0, "too_close_to_tell": 10}, "mean_difference": -0.008, "mean_absolute_difference_as_percent_of_the_mean_size": 4.7, "mean_absolute_difference_in_changes_between_members_as_percent_of_their_mean_size": null}, "rev-vdW-DF2 against r²SCAN+rVV10": {"on_each_member's_sign": {"agree": 5, "disagree": 0}, "on_each_pair's_order": {"agree": 0, "disagree": 0, "too_close_to_tell": 10}, "mean_difference": 0.018, "mean_absolute_difference_as_percent_of_the_mean_size": 10.6, "mean_absolute_difference_in_changes_between_members_as_percent_of_their_mean_size": null}, "ωB97M-V against r²SCAN+rVV10": {"on_each_member's_sign": {"agree": 4, "disagree": 0}, "on_each_pair's_order": {"agree": 0, "disagree": 0, "too_close_to_tell": 6}, "mean_difference": 0.0075, "mean_absolute_difference_as_percent_of_the_mean_size": 4.4, "mean_absolute_difference_in_changes_between_members_as_percent_of_their_mean_size": null}, "RPBE against r²SCAN+rVV10": {"on_each_member's_sign": {"agree": 0, "disagree": 5}, "on_each_pair's_order": {"agree": 0, "disagree": 0, "too_close_to_tell": 10}, "mean_difference": 0.236, "mean_absolute_difference_as_percent_of_the_mean_size": 138.8, "mean_absolute_difference_in_changes_between_members_as_percent_of_their_mean_size": null}}}, {"quantity": "the reaction energy, in eV", "methods_and_checks": [{"for": ["0, (*Ge)(*GeCl)(*Si)SiCl, bond to *Ge (a back bond)", "0, (*Ge)(*GeCl)(*Si)SiCl, bond to *GeCl (a dimer bond)", "0, (*Ge)(*GeCl)(*Si)SiCl, bond to *Si (a back bond)"], "about": "Plane-wave PAW DFT on slabs in the DFT code, with no zero-point terms. A learned potential proposed the structures, r²SCAN+rVV10 converged them, and any other method is a single point on those. Where 17 saddles from the same search were set against experiments, mostly for small molecules on silicon and metals, r²SCAN+rVV10's energy from the gas was off by 0.38 eV on average (70% of their mean size), and too low in 16. Against seven measured activation energies of eliminations from silanes, halodisilanes and germanes in the gas, r²SCAN+rVV10 with zero-point terms was off by 0.18 eV on average (8%), and missed our mark on the changes between like reactions (0.28 eV off, or about 100% of their mean size). On those molecules ωB97M-V (7%) and CCSD(T) (5%) met our marks. The highest step of one atom's removal didn't predict the measured activation energies of eight whole etches of Si and SiO₂, and missed our mark. Three of those, all by halogens or their atoms, had a stage for which no path to a stable product was found, and the other five were off by 0.8 eV on average (about 80%). RPBE has no dispersion term, so can put a state that dispersion binds, as it does a large adsorbed molecule, far too high. The methods' agreement is therefore also counted without it."}, {"for": ["1, (*Ge)(*Si)SiCl₂, bond to *Ge (a back bond)", "2, (*Si)SiCl₃, bond to *Si (a back bond)"], "about": "Plane-wave PAW DFT on slabs in the DFT code, with no zero-point terms. A learned potential proposed the structures, r²SCAN+rVV10 converged them, and any other method is a single point on those. Where 17 saddles from the same search were set against experiments, mostly for small molecules on silicon and metals, r²SCAN+rVV10's energy from the gas was off by 0.38 eV on average (70% of their mean size), and too low in 16. Against seven measured activation energies of eliminations from silanes, halodisilanes and germanes in the gas, r²SCAN+rVV10 with zero-point terms was off by 0.18 eV on average (8%), and missed our mark on the changes between like reactions (0.28 eV off, or about 100% of their mean size). On those molecules ωB97M-V (7%) and CCSD(T) (5%) met our marks. The highest step of one atom's removal didn't predict the measured activation energies of eight whole etches of Si and SiO₂, and missed our mark. Three of those, all by halogens or their atoms, had a stage for which no path to a stable product was found, and the other five were off by 0.8 eV on average (about 80%). RPBE has no dispersion term, so can put a state that dispersion binds, as it does a large adsorbed molecule, far too high. The methods' agreement is therefore also counted without it. A value “on a cluster” is a hybrid's on the slab, corrected to the named method on a cluster that is cut from it, and so isn't independent of that hybrid's."}], "members": [{"member": "0, (*Ge)(*GeCl)(*Si)SiCl, bond to *Ge (a back bond)", "note": "Its own record lists a doubt.", "r²SCAN+rVV10": 0.2, "HSE06-D3(BJ)": 0.28, "rev-vdW-DF2": 0.27, "RPBE": 1.02, "ωB97M-V": 0.14}, {"member": "0, (*Ge)(*GeCl)(*Si)SiCl, bond to *GeCl (a dimer bond)", "note": "Its own record lists a doubt. It's to the lowest product found. The path's own is -0.14 eV in r²SCAN+rVV10. ", "r²SCAN+rVV10": -0.47, "HSE06-D3(BJ)": -0.45, "rev-vdW-DF2": -0.35, "RPBE": 0.54, "ωB97M-V": -0.6}, {"member": "0, (*Ge)(*GeCl)(*Si)SiCl, bond to *Si (a back bond)", "note": "Its own record lists a doubt.", "r²SCAN+rVV10": -0.1, "HSE06-D3(BJ)": -0.02, "rev-vdW-DF2": -0.06, "RPBE": 0.69, "ωB97M-V": -0.2}, {"member": "1, (*Ge)(*Si)SiCl₂, bond to *Ge (a back bond)", "note": "Its own record lists a doubt. Its layer is crowded, and the value includes that strain or its relief. It's to the lowest product found. This value counts from a form of the surface 0.33 eV below the prepared one in r²SCAN+rVV10. In that form Ge52's Cl and H have traded places, and the value includes their changing back. ", "r²SCAN+rVV10": -0.06, "HSE06-D3(BJ)": 0.07, "rev-vdW-DF2": 0.08, "RPBE": 0.71, "ωB97M-V on a cluster": -0.04}, {"member": "2, (*Si)SiCl₃, bond to *Si (a back bond)", "note": "Its own record lists a doubt. Earlier steps left its group in a pit, and the value includes the relief of any strain there. Its layer is crowded, and the value includes that strain or its relief.", "r²SCAN+rVV10": -1.52, "CCSD(T) on a cluster": -1.36, "HSE06-D3(BJ)": -1.23, "rev-vdW-DF2": -1.42, "RPBE": -2.75, "ωB97M-V": -1.41}], "agreement": {"margin": 0.03, "all methods but RPBE and ωB97M-V on a cluster and CCSD(T) on a cluster": {"on_each_member's_sign": {"agree": 3, "disagree": 1, "too_close_to_tell": 1}, "on_each_pair's_order": {"agree": 10, "disagree": 0}}, "all methods": {"on_each_member's_sign": {"agree": 2, "disagree": 3}, "on_each_pair's_order": {"agree": 9, "disagree": 0, "too_close_to_tell": 1}}, "HSE06-D3(BJ) against r²SCAN+rVV10": {"on_each_member's_sign": {"agree": 3, "disagree": 1, "too_close_to_tell": 1}, "on_each_pair's_order": {"agree": 10, "disagree": 0}, "mean_difference": 0.12, "mean_absolute_difference_as_percent_of_the_mean_size": 25.5, "mean_absolute_difference_in_changes_between_members_as_percent_of_their_mean_size": 15.3}, "rev-vdW-DF2 against r²SCAN+rVV10": {"on_each_member's_sign": {"agree": 4, "disagree": 1}, "on_each_pair's_order": {"agree": 10, "disagree": 0}, "mean_difference": 0.094, "mean_absolute_difference_as_percent_of_the_mean_size": 20.0, "mean_absolute_difference_in_changes_between_members_as_percent_of_their_mean_size": 6.5}, "ωB97M-V against r²SCAN+rVV10": {"on_each_member's_sign": {"agree": 4, "disagree": 0}, "on_each_pair's_order": {"agree": 6, "disagree": 0}, "mean_difference": -0.045, "mean_absolute_difference_as_percent_of_the_mean_size": 17.5, "mean_absolute_difference_in_changes_between_members_as_percent_of_their_mean_size": 13.7}, "RPBE against r²SCAN+rVV10": {"on_each_member's_sign": {"agree": 2, "disagree": 3}, "on_each_pair's_order": {"agree": 9, "disagree": 0, "too_close_to_tell": 1}, "mean_difference": 0.432, "mean_absolute_difference_as_percent_of_the_mean_size": 196.6, "mean_absolute_difference_in_changes_between_members_as_percent_of_their_mean_size": 117.7}}}]}